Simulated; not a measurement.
{"formula": "SrBePF", "space_group": "P4/nmm", "property": "orbital make-up of the electronic states", "method": {"name": "r²SCAN, with Löwdin's projections of the states", "program": "our DFT code", "known_error": "In our tests on 61 crystals, our DFT code and VASP agreed within 0.05 eV on a centre and 1 point on a share nine times in ten, but another choice of orbitals often changes a share by 10 to 60% of itself, and typically moves a centre by 0.1 eV, or by 0.3 for an early metal's d and 0.7 for a metal's p."}, "notes": ["Our DFT code projects the states on free atoms' orbitals, made orthogonal by Löwdin's method, and our own script averages over energy, so counts and shares are approximate.", "A shell's centre is the mean energy of the middle 80% of its filled states, over all its element's atoms, and its marks are the means around their 10% and 90% points. Its count includes its share of the bonds, so a formally empty shell has one too.", "What a shell has below the lowest energy that is counted, as in the 2s bands of N, O and F, is left out, so its count can be short.", "Energies are from the valence-band top, and states are counted down to −12 eV. A shell may have gaps between its marks, so its centre is a mean and needn't be a level. Weight in a distant band can pull a mark far out, and the centre too.", "The shares of the highest filled and the lowest empty state are means over any states that are degenerate with them. Those within 0.3 eV can differ, since a flatter band nearby can outweigh that state.", "The empty d shell of Sr is projected on for the shares, and not for the counts.", "The d shell of Sr is wide enough to take in part of the neighbours' states, so its weight in the filled states can be too high.", "The remaining notes are on the crystal's structure and ground state.", "The gap in r²SCAN is typically 20 to 30% too narrow, by our tests."], "caution": "Some of these results are doubtful; see the notes after them.", "structure": {"origin_choice": 2, "cell": {"a": 3.83, "c": 8.908}, "sites": [["Sr", "2c", 0.25, 0.25, 0.3311], ["Be", "2a", 0.75, 0.25, 0], ["P", "2c", 0.25, 0.25, 0.8624], ["F", "2b", 0.75, 0.25, 0.5]], "relaxed_in": "r²SCAN", "starting_structure": "a calculated one, made by putting other elements into a structure from the Materials Project or the Crystallography Open Database and relaxing it with the learned potential PET-OMat"}, "values": {"filled_shells": {"P 3p": {"electrons_per_atom": 4.1, "centre_eV": -2.38, "lower_mark_eV": -4.6, "upper_mark_eV": -0.6}, "F 2p": {"electrons_per_atom": 5.8, "centre_eV": -5.64, "lower_mark_eV": -6.3, "upper_mark_eV": -4.8}}, "shares_within_0.3_eV_of_the_valence_band_top_percent": {"P 3p": 86, "Sr 4d": 5, "the rest": 8}, "shares_within_0.3_eV_of_the_conduction_band_bottom_percent": {"Sr 4d": 34, "F 2p": 1, "P 3p": 1, "the rest": 63}, "shares_of_the_highest_filled_state_percent": {"P 3p": 89, "Sr 4d": 6, "the rest": 5}, "shares_of_the_lowest_empty_state_percent": {"Sr 4d": 36, "F 2p": 2, "the rest": 62}}, "ground_state": {"method": "r²SCAN", "program": "our DFT code", "energy_above_hull_meV_per_atom": 0, "magnetic_order": "none"}, "notes_on_the_results": {"notes": ["The rest of the states lies in shells that aren't named, such as most elements' outer s, or in no orbital, as between the atoms. At the conduction-band bottom it is so large that the named shells are a poor description. Most metals' empty p shells aren't projected on, so their neighbours' counts and shares take in part of that weight."]}, "run_times": {"this_property": ["Our DFT code, r²SCAN single point with density of states, 2 runs (8 atoms, 147 k-points, 1,575-point k-mesh for the density of states): 4 to 5 s each on 16 vCPUs (AMD EPYC).", "Of these, the runs added for the analysis of the shells (methods run: r²SCAN) used 80 vCPU-seconds.", "Of these, the runs added for the analysis of the band edges (methods run: r²SCAN) used 64 vCPU-seconds.", "A calculation may also rest on runs that weren't added for it."]}}